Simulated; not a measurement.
{"material": "amorphous SiO₂/largely crystalline HfO₂ with an oxide layer of 50% Na and 50% Nb", "family": "dipole layers between amorphous silica and largely crystalline hafnia", "design": {"dopant": "Na", "codopant": "Nb", "share": 50}, "added_cations_1e14_per_cm2": {"Na": 3.63, "Nb": 3.63}, "method": "Learned potentials made this structure. NEP89 quenched the two films, and PET-MAD relaxed them, and then, with every mass set to 25 u, melted the middle of the stack at 5000 K, held it at 3200 K for 4.5 ps, cooled it to 1400 K in 9 ps and then to 100 K, and relaxed it. r²SCAN at 500 eV (PAW, Γ point, dipole correction) then relaxed it for up to 12 steps, towards 0.12 eV/Å. Atoms tagged 0 stayed where the potentials put them, and those tagged 2 moved as one body. The undoped stacks' and crystalline oxides' values were calculated beforehand in the DFT code, with the same PAW files. A threshold shift is the vacuum step of a blank, which is the same stack with a layer of HfO₂, less this stack's.", "check_against_measurements": "This method missed its check: for six elements, differences between mean shifts were 0.32 V off, where 0.25 was allowed and predicting no change gives 0.44. That supports a large change's direction, and not its size. The other quantities are unchecked. No measured shift was compared for Na. No measured shift was compared for Nb.", "limits": "There is no silicon channel, gate metal or fixed charge, and the layer was put at the interface by hand. The potentials have no explicit long-range electrostatics. PET-MAD's energies favour large dipoles more than r²SCAN's do, so it probably exaggerates differences between layers. The slab's free faces can set its gap. The melt's height is fixed by an assumed volume for each oxide, which the added thickness mostly repeats.", "note": "This is one small glass. Its step scatters from glass to glass by 0.6 to 1.2 V, depending on the layer, so only the mean of many is a prediction. A state's shares are as the DFT code divides it among the atoms, and another division would give other shares.", "zero_of_the_shifts": "The blank only adds HfO₂ to HfO₂, which should shift nothing, yet its vacuum step lies 0.26 ± 0.05 V from that of the stack with no layer, for an unknown cause. So the zero of these shifts is unsure by about that much, and those from the blank were mostly more negative than the measured ones.", "threshold_shift_of_all_cells_V": {"mean": -1.181, "standard_error": 0.086, "cells": 126, "mean_from_the_stack_with_no_layer": -0.92}, "r2SCAN": {"vacuum_step_hafnia_less_silica_eV": -1.466, "slab_gap_eV": 3.176, "highest_filled_state_shares": {"O": 0.92, "Si": 0.05, "Hf": 0.01, "Na": 0.02, "Nb": 0.0}, "lowest_empty_state_shares": {"O": 0.33, "Si": 0.01, "Hf": 0.07, "Na": 0.0, "Nb": 0.59}, "threshold_shift_V": -0.16, "largest_force_left_eV_per_angstrom": 0.085, "dopants": {"Na": {"effective_coordination_number": 4.18, "oxygen_bond_angstrom": 2.428, "share_of_its_oxygens_on_Si": 0.72, "share_of_its_oxygens_on_Hf": 0.39}, "Nb": {"effective_coordination_number": 4.91, "oxygen_bond_angstrom": 1.942, "share_of_its_oxygens_on_Si": 0.26, "share_of_its_oxygens_on_Hf": 0.68}}, "Si_O_Si_bridges": 44, "oxygens_on_one_Si": 9, "O_O_bonds": 0}, "structure_from_the_learned_potentials": {"cell_angstrom": [10.5, 10.5, 29.0], "elements": "O Si O O O O O O O O O O O Si Si Si O O Si Si O O O O Si Si O Si Si O Si O Si O O O O Si O Si Si O O O Si O O O O O Si O O O O O O O Si O Si O Si O O Si Si Si Si O O O O Hf O O O Hf O O O Hf O O Hf O O Hf Hf O O Hf O O O O Hf O O O O Hf Hf O Hf O Hf Hf O Hf O O O Hf O O Hf O O Hf O O O Hf Hf O Hf O O O O Hf Hf O O Hf O O O O O Hf O O O O Na O O Nb Na Na O Nb Nb Nb O O O O Na O O O", "tags": "10011000111011110011001000001110011011000111110101101001111000011100110012112122211122112221111112212122222121121222112122112111221221122111222111111111111111111111", "positions_angstrom": [[8.588, 8.768, 12.678], [8.002, 7.991, 6.082], [7.133, 3.147, 7.453], [7.916, 6.6, 9.546], [2.21, 5.846, 11.036], [8.863, 3.274, 5.545], [6.727, 7.056, 5.695], [1.797, 2.548, 8.532], [0.083, 7.188, 11.825], [5.441, 2.784, 14.671], [3.166, 7.998, 9.799], [3.029, 1.208, 6.618], [0.376, 9.792, 11.928], [5.864, 1.826, 13.411], [10.175, 3.442, 11.742], [4.921, 3.938, 15.661], [7.755, 9.486, 5.42], [6.931, 1.698, 5.196], [3.168, 8.929, 14.332], [3.773, 0.032, 11.902], [6.109, 5.636, 7.828], [7.339, 0.576, 7.556], [0.132, 3.538, 10.186], [2.779, 5.827, 8.434], [5.842, 5.8, 6.241], [6.678, 1.872, 8.323], [9.803, 2.257, 8.001], [6.895, 0.259, 5.998], [4.561, 8.849, 9.491], [1.998, 6.38, 13.602], [1.164, 6.063, 12.319], [10.271, 7.116, 8.213], [10.006, 3.238, 6.682], [2.47, 0.821, 11.343], [6.722, 4.644, 10.223], [5.298, 10.439, 6.0], [4.362, 7.786, 14.367], [7.148, 3.31, 10.958], [10.113, 4.796, 7.128], [2.876, 5.554, 6.834], [8.895, 7.682, 8.872], [7.122, 2.075, 9.857], [8.576, 3.402, 11.727], [3.88, 10.07, 15.35], [9.816, 8.58, 11.65], [1.63, 1.357, 15.162], [8.03, 8.326, 7.667], [4.728, 5.887, 10.26], [1.516, 6.285, 6.249], [4.6, 0.994, 12.869], [0.859, 0.757, 11.493], [4.183, 9.732, 8.166], [6.202, 2.845, 12.202], [0.881, 2.665, 6.033], [4.234, 6.1, 6.11], [9.439, 8.7, 10.041], [3.166, 9.324, 12.775], [4.695, 9.935, 10.71], [3.229, 6.34, 9.892], [3.01, 3.944, 6.64], [10.464, 6.344, 6.789], [6.355, 4.455, 5.426], [4.367, 0.51, 7.204], [0.288, 4.69, 12.515], [0.337, 0.871, 9.932], [6.278, 6.11, 9.424], [2.219, 2.569, 6.952], [7.271, 3.165, 5.84], [0.365, 2.312, 9.195], [5.786, 7.847, 9.31], [9.401, 7.14, 5.783], [5.075, 1.674, 8.106], [8.551, 0.406, 17.893], [9.169, 10.024, 23.376], [3.854, 1.929, 20.161], [9.212, 8.584, 18.95], [5.668, 8.561, 21.982], [9.183, 6.603, 19.603], [2.168, 0.784, 21.796], [2.169, 3.309, 21.984], [7.419, 0.818, 23.752], [8.211, 9.734, 14.356], [3.619, 9.906, 19.439], [0.818, 9.954, 19.794], [7.418, 7.442, 22.272], [3.917, 6.068, 23.744], [5.866, 3.939, 17.003], [2.122, 8.343, 19.369], [2.169, 10.026, 23.377], [3.92, 8.876, 23.804], [9.167, 0.778, 21.793], [5.577, 0.339, 19.721], [4.236, 4.74, 19.486], [7.302, 9.912, 19.966], [5.757, 9.835, 17.814], [4.259, 7.885, 16.931], [9.046, 3.302, 19.322], [3.919, 0.818, 23.747], [2.169, 8.559, 21.985], [6.957, 0.792, 14.023], [5.669, 6.035, 21.791], [1.95, 5.115, 19.662], [3.918, 2.193, 22.277], [9.168, 3.304, 21.988], [5.669, 4.778, 23.373], [7.416, 3.628, 23.802], [3.917, 7.445, 22.274], [0.528, 10.258, 15.896], [7.418, 8.876, 23.799], [4.341, 3.03, 18.396], [3.955, 7.375, 20.14], [0.42, 3.625, 23.802], [7.318, 7.234, 20.209], [5.67, 10.027, 23.376], [9.17, 8.555, 21.984], [0.416, 6.066, 23.752], [1.979, 1.101, 19.398], [0.724, 3.987, 16.105], [9.172, 6.028, 21.791], [9.226, 0.062, 19.798], [2.163, 6.033, 21.794], [3.919, 3.628, 23.802], [2.151, 3.283, 18.676], [7.84, 9.104, 17.598], [0.418, 7.439, 22.278], [10.435, 4.797, 19.634], [5.574, 6.267, 19.672], [2.058, 9.238, 17.522], [0.419, 8.875, 23.804], [7.418, 6.069, 23.744], [7.833, 2.032, 20.189], [2.168, 4.777, 23.375], [7.417, 2.191, 22.278], [0.555, 7.27, 20.239], [9.015, 6.387, 17.579], [0.419, 2.19, 22.276], [5.668, 3.31, 21.982], [9.734, 0.392, 14.546], [0.739, 1.188, 17.557], [3.346, 1.21, 17.642], [5.671, 0.784, 21.795], [9.169, 4.776, 23.376], [0.416, 0.816, 23.748], [7.671, 4.892, 19.312], [9.239, 9.049, 16.11], [4.718, 5.398, 15.055], [1.395, 6.251, 15.759], [0.138, 1.974, 20.08], [1.657, 8.878, 14.91], [3.902, 9.821, 17.208], [1.197, 9.096, 9.178], [4.087, 5.929, 12.877], [3.544, 3.471, 16.404], [1.7, 2.6, 16.519], [7.684, 5.159, 17.155], [5.538, 7.128, 15.765], [7.188, 5.864, 15.507], [6.794, 8.588, 15.628], [6.208, 6.565, 17.731], [5.883, 1.849, 18.54], [7.19, 1.844, 16.625], [0.27, 2.02, 12.3], [8.623, 3.493, 17.358], [2.073, 6.499, 18.37]]}, "structure_after_r2SCAN": {"cell_angstrom": [10.5, 10.5, 29.0], "elements": "O Si O O O O O O O O O O O Si Si Si O O Si Si O O O O Si Si O Si Si O Si O Si O O O O Si O Si Si O O O Si O O O O O Si O O O O O O O Si O Si O Si O O Si Si Si Si O O O O Hf O O O Hf O O O Hf O O Hf O O Hf Hf O O Hf O O O O Hf O O O O Hf Hf O Hf O Hf Hf O Hf O O O Hf O O Hf O O Hf O O O Hf Hf O Hf O O O O Hf Hf O O Hf O O O O O Hf O O O O Na O O Nb Na Na O Nb Nb Nb O O O O Na O O O", "tags": "10011000111011110011001000001110011011000111110101101001111000011100110012112122211122112221111112212122222121121222112122112111221221122111222111111111111111111111", "positions_angstrom": [[8.593, 8.599, 12.624], [8.002, 7.991, 6.082], [7.133, 3.147, 7.453], [7.922, 6.598, 9.554], [2.252, 5.779, 11.013], [8.863, 3.274, 5.545], [6.727, 7.056, 5.695], [1.797, 2.548, 8.532], [0.174, 7.17, 11.753], [5.562, 2.614, 14.687], [3.178, 7.986, 9.794], [3.029, 1.208, 6.618], [0.346, 9.776, 11.929], [5.894, 1.696, 13.371], [10.172, 3.432, 11.746], [4.925, 3.746, 15.635], [7.755, 9.486, 5.42], [6.931, 1.698, 5.196], [3.154, 8.668, 14.231], [3.765, -0.049, 11.912], [6.109, 5.636, 7.828], [7.339, 0.576, 7.556], [0.111, 3.522, 10.187], [2.779, 5.827, 8.434], [5.842, 5.8, 6.241], [6.678, 1.872, 8.323], [9.803, 2.257, 8.001], [6.895, 0.259, 5.998], [4.57, 8.845, 9.484], [2.078, 6.337, 13.556], [1.214, 6.028, 12.286], [10.271, 7.116, 8.213], [10.006, 3.238, 6.682], [2.462, 0.757, 11.382], [6.725, 4.631, 10.251], [5.298, 10.439, 6.0], [4.404, 7.576, 14.27], [7.156, 3.285, 10.964], [10.113, 4.796, 7.128], [2.876, 5.554, 6.834], [8.895, 7.682, 8.872], [7.147, 2.065, 9.849], [8.572, 3.399, 11.755], [3.859, 9.809, 15.266], [9.846, 8.53, 11.618], [1.631, 1.106, 15.074], [8.03, 8.326, 7.667], [4.747, 5.88, 10.252], [1.516, 6.285, 6.249], [4.571, 0.914, 12.898], [0.85, 0.734, 11.502], [4.183, 9.732, 8.166], [6.203, 2.751, 12.183], [0.881, 2.665, 6.033], [4.234, 6.1, 6.11], [9.452, 8.701, 10.023], [3.195, 9.172, 12.704], [4.706, 9.928, 10.7], [3.25, 6.332, 9.881], [3.01, 3.944, 6.64], [10.464, 6.344, 6.789], [6.355, 4.455, 5.426], [4.367, 0.51, 7.204], [0.309, 4.678, 12.508], [0.354, 0.864, 9.935], [6.29, 6.1, 9.423], [2.219, 2.569, 6.952], [7.271, 3.165, 5.84], [0.366, 2.304, 9.194], [5.791, 7.84, 9.307], [9.401, 7.14, 5.783], [5.075, 1.674, 8.106], [8.546, 0.161, 17.844], [9.149, 9.721, 23.278], [3.845, 1.637, 20.065], [9.174, 8.285, 18.85], [5.648, 8.257, 21.884], [9.173, 6.302, 19.507], [2.149, 0.48, 21.698], [2.149, 3.005, 21.886], [7.399, 0.514, 23.653], [8.197, 9.554, 14.285], [3.598, 9.625, 19.332], [0.808, 9.646, 19.692], [7.398, 7.139, 22.174], [3.897, 5.765, 23.645], [5.819, 3.798, 17.01], [2.111, 8.052, 19.244], [2.149, 9.722, 23.279], [3.9, 8.573, 23.705], [9.147, 0.474, 21.694], [5.568, 0.087, 19.608], [4.204, 4.473, 19.415], [7.272, 9.623, 19.858], [5.743, 9.599, 17.706], [4.221, 7.626, 16.85], [9.011, 2.991, 19.208], [3.899, 0.515, 23.649], [2.149, 8.255, 21.887], [6.983, 0.627, 13.915], [5.649, 5.731, 21.692], [1.922, 4.835, 19.573], [3.898, 1.89, 22.178], [9.148, 3.0, 21.889], [5.649, 4.474, 23.274], [7.396, 3.324, 23.704], [3.897, 7.141, 22.176], [0.519, 10.016, 15.809], [7.398, 8.573, 23.701], [4.314, 2.767, 18.319], [3.946, 7.094, 20.039], [0.4, 3.322, 23.704], [7.305, 6.926, 20.125], [5.65, 9.723, 23.278], [9.15, 8.252, 21.886], [0.396, 5.763, 23.654], [1.96, 0.805, 19.296], [0.744, 3.743, 16.024], [9.152, 5.724, 21.693], [9.218, -0.259, 19.72], [2.143, 5.729, 21.695], [3.899, 3.324, 23.704], [2.128, 3.004, 18.587], [7.807, 8.86, 17.516], [0.398, 7.135, 22.179], [10.409, 4.481, 19.538], [5.558, 5.99, 19.562], [2.028, 8.976, 17.419], [0.399, 8.571, 23.705], [7.398, 5.766, 23.645], [7.781, 1.758, 20.107], [2.148, 4.473, 23.277], [7.398, 1.887, 22.179], [0.552, 6.958, 20.134], [9.076, 6.067, 17.482], [0.399, 1.887, 22.178], [5.648, 3.007, 21.883], [9.73, 0.177, 14.457], [0.725, 0.919, 17.46], [3.318, 0.949, 17.55], [5.651, 0.481, 21.697], [9.149, 4.472, 23.278], [0.396, 0.512, 23.649], [7.673, 4.608, 19.203], [9.214, 8.846, 16.034], [4.676, 5.185, 14.998], [1.462, 5.992, 15.727], [0.108, 1.662, 19.981], [1.643, 8.661, 14.812], [3.883, 9.559, 17.11], [1.209, 9.08, 9.135], [4.137, 5.704, 12.772], [3.55, 3.2, 16.314], [1.698, 2.341, 16.437], [7.695, 4.905, 17.064], [5.543, 6.904, 15.684], [7.165, 5.604, 15.426], [6.784, 8.361, 15.527], [6.269, 6.418, 17.65], [5.861, 1.595, 18.414], [7.181, 1.601, 16.526], [0.269, 2.008, 12.298], [8.593, 3.22, 17.244], [2.061, 6.198, 18.257]]}, "run_times": ["melt and quench of 2 cells with the learned potential PET-MAD, 64 runs (164 atoms): 2,143 to 8,063 s each on 4 vCPUs (AMD EPYC, Intel Xeon).", "r²SCAN relaxation, 127 runs (164 atoms): 98 to 1,112 s each on 16 vCPUs (AMD EPYC, Intel Xeon).", "HSE06 single point, 3 runs (164 atoms): 463 to 929 s each on 16 vCPUs (AMD EPYC, Intel Xeon)."]}